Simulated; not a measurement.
{"material": "amorphous B₆₀Al₄₀ oxide", "family": "silicate glasses and oxynitrides", "design": {"base": "B", "second": "Al", "second_percent": 40, "third": null, "third_percent": 0, "fourth": null, "fourth_percent": 0, "nitrogen": 0}, "nominal_atomic_percent": {"Al": 16.0, "B": 24.0, "O": 60.0}, "method": "One cell of this glass, which learned potentials quenched from the melt and DFT then relaxed. One cell's values scatter about the glass's. Springs kept the hot anions from pairing. So fast a quench leaves more disorder than a real glass has, and the composition may really crystallise or unmix. VASP then calculated the cells in r²SCAN+rVV10 at one k-point, without spin. A cell counts as relaxed if no force is over 0.15 eV/Å. A learned potential proposes how the ions follow a strain or a field, and directions in which it slides are pinned. That can leave one cell's modulus a fifth too high. The moduli are Voigt's averages, an upper bound. Neighbours are counted within 1.32 times the cation's usual distance to its three nearest anions, and their means are over the cations. The mean bond length averages each kind of bond's median. The formation energy is from the elements' crystals and molecules, whose runs had their own cutoff and k-meshes, with no correction. The electrons' responses are plain r²SCAN's. The spectrum is of independent electrons on a finer mesh, with the empty bands raised by HSE06's shift. Tauc's line is fitted where α is 30,000 to 200,000 per cm, and no gap is given where it ends well below the cells' lowest transitions. The index is at 633 nm, from ε∞ in a finite field, with that spectrum's dispersion.", "check_against_measurements": {"summary": "Against measurements on dense films and bulk glasses of oxides and oxynitrides, this method's mean error, and its root-mean-square error in a change, were: density 1% low and 5% (45 cases); Young's modulus 18% low and 21% (29 cases); index 1% high and 3% (34 cases); dielectric constant κ 3% low and 37% (76 cases); Tauc gap 13% low and 23% (31 cases, and 1 with no value). Over amorphous materials of all sorts, they were 1% high and 2% for 50 bond lengths, and 1% high and 13% for 53 coordination numbers. No formation energy or thermal conductivity was compared.", "properties": {"density": {"bar": "met", "least_change_taken_as_resolved": "12%"}, "Young's modulus": {"bar": "missed, with an error in a change of 21% (23% among films), against a bar of 11% and 64% for predicting no change", "least_change_taken_as_resolved": "26%"}, "refractive index": {"bar": "missed, with an error in a change of 4.1% among films, against a bar of 3.5% and 19% for predicting no change", "least_change_taken_as_resolved": "7%"}, "dielectric constant κ": {"bar": "missed, with an error in a change of 37% (45% among films), against a bar of 15% and 90% for predicting no change", "least_change_taken_as_resolved": "57%"}, "Tauc gap": {"bar": "missed, with an error in a change of 23%, against a bar of 9% and 39% for predicting no change", "least_change_taken_as_resolved": "26%"}, "mean bond length": {"bar": "missed, with an error in a change of 2.7% among films, against a bar of 2% and 22% for predicting no change", "least_change_taken_as_resolved": "4%"}, "mean coordination number": {"bar": "missed, with an error in a change of 13% (15% among films), against a bar of 10% and 69% for predicting no change", "least_change_taken_as_resolved": "17%"}}}, "atoms_in_the_cell": {"Al": 16, "B": 24, "O": 60}, "density_g_per_cm3": 2.413, "youngs_modulus_gpa": 69.463, "mean_coordination": 3.6, "mean_bond_length_angstrom": 1.582, "formation_energy_ev_per_atom": -2.778, "static_dielectric_constant": 5.496, "refractive_index": 1.564, "tauc_gap_ev": 6.91, "bulk_modulus_gpa": 49.676, "shear_modulus_gpa": 27.413, "electronic_dielectric_constant": 2.414, "hse06_gap_between_levels_at_gamma_ev": 6.266, "failures": [], "structure_from_the_learned_potential": {"cubic_cell_side_angstrom": 10.447, "positions_angstrom": {"Al": [[8.824, 9.805, 7.828], [10.312, 6.464, 6.531], [0.537, 7.029, 1.46], [8.526, 4.928, 1.835], [4.889, 10.379, 9.648], [5.978, 6.867, 1.223], [3.867, 7.971, 5.337], [9.337, 7.296, 3.59], [9.884, 1.811, 7.213], [2.556, 2.715, 5.468], [5.968, 8.638, 7.066], [7.173, 5.486, 7.404], [2.192, 0.654, 9.701], [9.219, 4.817, 9.06], [6.113, 3.876, 5.298], [5.005, 7.091, 8.953]], "B": [[0.565, 3.811, 7.092], [8.226, 0.232, 3.297], [1.917, 0.575, 3.683], [8.708, 0.812, 9.974], [2.697, 4.979, 1.701], [5.368, 2.788, 9.571], [4.369, 7.726, 2.69], [1.717, 3.036, 0.456], [5.884, 0.128, 2.064], [0.268, 9.001, 9.632], [0.712, 6.787, 9.312], [10.428, 9.569, 3.123], [3.113, 9.827, 7.217], [2.526, 6.914, 7.595], [6.468, 7.686, 4.187], [4.686, 3.478, 7.449], [3.798, 4.553, 3.763], [0.554, 9.384, 6.416], [8.532, 5.106, 4.643], [9.772, 2.762, 0.718], [6.464, 4.861, 10.322], [7.181, 9.309, 0.43], [3.507, 0.423, 1.768], [7.916, 1.91, 5.112]], "O": [[9.16, 9.842, 2.693], [1.748, 5.914, 1.682], [4.21, 9.297, 6.563], [3.508, 8.095, 3.648], [4.355, 7.743, 1.356], [5.87, 4.133, 7.054], [1.907, 9.536, 6.655], [10.174, 0.009, 6.768], [6.044, 3.521, 0.039], [3.33, 6.922, 8.649], [2.681, 3.874, 0.881], [3.939, 2.913, 6.494], [2.836, 6.945, 6.288], [6.008, 10.071, 0.776], [4.948, 4.747, 4.441], [3.269, 0.054, 8.403], [0.718, 10.37, 3.903], [6.698, 2.358, 4.77], [0.755, 10.199, 9.909], [0.071, 5.758, 9.816], [7.392, 9.53, 7.028], [4.659, 0.519, 2.489], [2.694, 3.902, 4.208], [7.516, 5.042, 5.563], [8.112, 10.04, 10.201], [8.578, 2.321, 6.217], [10.084, 3.493, 8.122], [9.107, 3.942, 0.463], [9.756, 8.657, 8.782], [0.848, 4.963, 6.55], [4.422, 3.413, 8.773], [7.226, 8.029, 0.691], [5.747, 7.284, 3.055], [7.788, 7.825, 4.101], [5.455, 5.957, 10.163], [0.008, 8.212, 5.989], [6.985, 5.358, 1.206], [8.616, 1.018, 4.291], [9.422, 6.431, 2.018], [0.892, 7.852, 10.287], [6.085, 6.883, 7.564], [5.699, 7.962, 5.284], [1.868, 2.312, 9.773], [8.953, 5.927, 7.574], [3.515, 0.23, 0.394], [2.299, 0.525, 2.342], [9.093, 1.585, 0.557], [2.556, 1.173, 4.664], [9.578, 6.038, 4.839], [7.438, 4.966, 9.182], [3.795, 5.134, 2.501], [6.929, 0.127, 2.892], [8.453, 4.413, 3.49], [0.337, 8.23, 2.888], [1.132, 6.954, 7.998], [5.377, 8.856, 8.909], [1.04, 2.594, 6.563], [0.572, 2.829, 1.228], [5.613, 1.465, 9.388], [8.986, 1.015, 8.644]]}}, "structure_relaxed_by_dft": {"cubic_cell_side_angstrom": 10.436, "positions_angstrom": {"Al": [[8.799, 9.792, 7.746], [10.292, 6.453, 6.542], [0.573, 7.031, 1.493], [8.53, 4.908, 1.856], [4.874, 10.369, 9.629], [5.987, 6.87, 1.228], [3.861, 7.941, 5.32], [9.362, 7.264, 3.632], [9.859, 1.802, 7.185], [2.54, 2.755, 5.446], [5.942, 8.621, 7.047], [7.158, 5.477, 7.415], [2.172, 0.657, 9.662], [9.197, 4.78, 9.061], [6.074, 3.878, 5.328], [4.988, 7.087, 8.962]], "B": [[0.558, 3.799, 7.1], [8.193, 0.209, 3.289], [1.907, 0.594, 3.67], [8.782, 0.8, 9.964], [2.775, 5.015, 1.672], [5.335, 2.795, 9.583], [4.358, 7.731, 2.672], [1.761, 3.073, 0.506], [5.857, 0.084, 2.054], [0.215, 8.966, 9.575], [0.705, 6.737, 9.301], [10.421, 9.555, 3.147], [3.096, 9.825, 7.171], [2.516, 6.896, 7.587], [6.468, 7.656, 4.179], [4.65, 3.494, 7.47], [3.804, 4.617, 3.785], [0.551, 9.374, 6.351], [8.515, 5.067, 4.664], [9.832, 2.797, 0.73], [6.456, 4.856, 10.335], [7.203, 9.311, 0.44], [3.472, 0.384, 1.745], [7.872, 1.917, 5.093]], "O": [[9.147, 9.805, 2.716], [1.836, 5.959, 1.584], [4.2, 9.272, 6.539], [3.498, 8.095, 3.637], [4.365, 7.774, 1.336], [5.856, 4.123, 7.088], [1.902, 9.534, 6.578], [10.15, 0.006, 6.709], [6.023, 3.514, 0.069], [3.318, 6.885, 8.647], [2.775, 3.871, 0.905], [3.904, 2.954, 6.494], [2.838, 6.925, 6.28], [6.008, 10.068, 0.746], [4.932, 4.816, 4.505], [3.241, 0.064, 8.358], [0.72, 10.364, 3.924], [6.636, 2.353, 4.78], [0.761, 10.147, 9.81], [0.12, 5.661, 9.761], [7.349, 9.541, 6.97], [4.621, 0.442, 2.478], [2.687, 3.961, 4.201], [7.494, 5.017, 5.584], [8.172, 10.055, 10.291], [8.549, 2.313, 6.196], [10.049, 3.459, 8.109], [9.071, 3.917, 0.47], [9.677, 8.638, 8.726], [0.854, 4.96, 6.58], [4.377, 3.433, 8.795], [7.235, 8.024, 0.694], [5.745, 7.285, 3.038], [7.793, 7.774, 4.101], [5.443, 5.954, 10.174], [10.433, 8.188, 5.94], [6.996, 5.362, 1.223], [8.579, 1.053, 4.241], [9.475, 6.379, 2.063], [0.792, 7.813, 10.273], [6.072, 6.876, 7.571], [5.69, 7.93, 5.275], [1.836, 2.306, 9.826], [8.937, 5.904, 7.578], [3.489, 0.207, 0.367], [2.26, 0.508, 2.315], [9.287, 1.574, 0.507], [2.558, 1.229, 4.621], [9.572, 5.991, 4.866], [7.421, 4.953, 9.189], [3.842, 5.197, 2.52], [6.897, 0.059, 2.892], [8.432, 4.379, 3.507], [0.362, 8.217, 2.912], [1.121, 6.973, 7.988], [5.352, 8.85, 8.884], [1.03, 2.586, 6.543], [0.615, 2.988, 1.296], [5.571, 1.474, 9.36], [8.964, 0.98, 8.608]]}}, "run_times": ["melt and quench on the learned potential PET-MAD-S 1.6 (with VASP's single points, to correct its pressure), 6 runs (100 atoms): 3,195 to 3,721 s each on 4 vCPUs (Intel Xeon).", "r²SCAN+rVV10 relaxation in VASP, 6 runs (100 atoms): 214 to 372 s each on 16 vCPUs (AMD EPYC, Intel Xeon).", "r²SCAN response to a field in VASP, 4 runs (100 atoms): 612 to 992 s each on 16 vCPUs (AMD EPYC, Intel Xeon).", "r²SCAN+rVV10 force constants in VASP, 4 runs (100 atoms): 440 to 599 s each on 16 vCPUs (AMD EPYC, Intel Xeon).", "r²SCAN+rVV10 elastic constants in VASP, 6 runs (100 atoms): 553 to 963 s each on 16 vCPUs (AMD EPYC, Intel Xeon).", "HSE06 levels in VASP, 4 runs (100 atoms): 69 to 99 s each on 16 vCPUs (AMD EPYC, Intel Xeon).", "r²SCAN optical spectrum in VASP, 4 runs (100 atoms): 289 to 778 s each on 16 vCPUs (AMD EPYC, Intel Xeon)."]}